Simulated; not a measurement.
{"property": "capture of carriers at a defect's level", "host": "monoclinic HfO₂", "formula": "HfO2", "space_group": "P2_1/c", "defect": "Ca on a site of Hf next to In on a site of Hf", "symbol": "Ca_Hf–In_Hf", "level": "(-2/-3)", "method": "Every value is calculated by DFT, and not measured, in our plane-wave PAW DFT code. Each is under its method's name: the screened hybrid HSE06; DD-r²SCAN, which is r²SCAN with a share of 1/ε∞ = 0.22 of unscreened exact exchange; the middle-range hybrid HISS; or plain r²SCAN, whose gap is too narrow. The cell has 144 sites, on r²SCAN's lattice, with one mean-value k-point and smooth cutoffs centred on 510 eV (HSE06 and HISS) and 540 eV (DD-r²SCAN and r²SCAN). Each charge's start came from a search of many sites, shapes and spins in r²SCAN and HSE06, on an earlier build. HSE06 relaxed those starts. To find two states that a downhill path joins, one charge's structure is then given the other charge and relaxed. Each method relaxed both states at those spins, and followed each along the line through the minima, with closed shells kept unpolarised. Lower electronic states were searched for at both minima's structures, and not at the other points. The points take a looser SCF tolerance than the default, which moved a test's energy by under 0.2 meV. Where the carrier leaves its orbital on the defect, the difference of the two curves is extended as a straight line. Levels have Kumagai and Oba's correction (Phys. Rev. B 89, 195205), and count from that method's own band edges. The ions beyond the cell are added, as a second vibration that a point charge displaces, to the relaxation energies, Huang–Rhys factors, light, barriers and cross-sections. Cross-sections follow Alkauskas, Yan and Van de Walle (Phys. Rev. B 90, 075202), on each method's anharmonic curves. All take HSE06's electron–phonon coupling with the bands within 26 meV of the edge, uncorrected for the cell's charge, and a point charge's Sommerfeld factor at HSE06's harmonic mean mass. That analysis is by our own code. There is no spin–orbit coupling, dispersion term, vibrational entropy or narrowing of the gap by vibrations.", "lab_check": {"result": "This kind missed most of the marks that were set before it was compared with measurements. Only its levels passed. The figures are HSE06's, mostly for Si, Ge and GaN, and no gate oxide or silicon nitride was checked.", "levels": "Passed in HSE06 and DD-r²SCAN, and missed in the other two. 55 of 57 were found, and missed by 0.13 eV on average (10% of the gap), and by up to 0.67. DD-r²SCAN's missed by 0.13, HISS's by 0.18 and r²SCAN's by 0.28. Differences within a host missed by 0.14 eV, which is 90% of their mean size, though those over 0.2 eV had the right sign in 93% of pairs. The only three in oxides (Ga₂O₃ and ZnO) were all about 0.4 eV too shallow (34 to 71% of their depth). HSE06's gaps of GaN and AlN are 8% too narrow, and the other hybrids' 5 to 16% too wide. Oxides' gaps may be further off.", "relaxation_energies": "Missed. 20 were too large by 0.17 eV on average (53% of the measured mean), as an offset and not a factor, and the other hybrids' were larger still. In GaN about 0.07 eV of that comes from how the measured ones are defined. Changes within a host were good to 28%, and those over 0.1 eV had the right sign in 96% of pairs. Ten phonon energies were 37% too low, largely as they leave out the ions beyond the cell.", "light": "Missed. All 16 energies were too low, by 0.45 eV on average (17%; DD-r²SCAN's missed by 12% and HISS's by 11%) and by up to 1.3 in ZnO, though changes over 0.2 eV within a host all had the right sign. Ten widths in GaN were within 11% on average, but their order was unreliable.", "cross_sections": "Missed badly. 30 of 44 got a value. The 16 that release under three times their relaxation energy were off by a median factor of 10, and by up to 10⁵. The other 14 were off by a median factor of about 6,000, and by up to 10¹⁰ or more, nearly all too low, as were all 7 at attractive centres.", "barriers": "Missed. The cross-sections' own had a value for only 11, which missed by 0.02 eV on average, or as much as their size. Of the 16 classical barriers on the curves, 8 were under 0.1 eV, and the rest were 0.12 to 2.3 eV. So a high barrier or a small cross-section here doesn't show that the real capture is slow."}, "known_error": "A random sample, of 69 levels of 25 defects, was repeated in HSE06 in a cell about twice as large, at one k-point. In gaps over 2 eV the levels moved by 0.3% of the gap on average, the relaxation energies by 1.5% of their mean and the barriers by 5% of theirs. In narrower gaps those were 1.3%, 7% and 27%, the last mostly in a few cases. Cross-sections typically moved under twofold, but at worst by over 10⁵ (in Ge). By the later, fuller set of those repeats, about one in nine distances between the minima, and one in seven Huang–Rhys factors, moved by 10% or more. Searching 26 crossings in all coordinates changed their barriers by about 20% of their mean, and lowered 5 by over 0.1 eV. In a small cell, VASP's HSE06 repeated 172 sums of the two relaxation energies to 0.3% of their mean in the wider gaps, and to 0.5% in the narrower. In one more it ended in another electronic state, and was 55% higher. A barrier that rests on an extended curve is rough. Searching 61 defects again, with three times the random moves, found a lower state at 7 of their 183 stable charges (4%).", "definitions": "Q is the mass-weighted distance along the straight line from the higher charge's minimum (x = 0) to the lower's (x = 1). A charge's relaxation energy is its energy at the other's structure above its own minimum. Its phonon energy is from the cell's curvature along Q about that minimum, and its Huang–Rhys factor counts the phonons in its relaxation. A barrier on the curves is the least classical energy at which the two states meet, with the carrier at its band's edge. Tunnelling or a crossing off the line can make a real activation energy far lower, and a repulsive centre's field adds to it. Marcus's is (released − λ)²/4λ, for the mean relaxation energy λ, where the two are within twofold. A capture is inverted if it releases more than the final charge's relaxation energy. Light's energies are vertical ones, between the level and that band's edge. They're given where they lie in the gap and both charges keep the carrier on the defect, and don't show that it glows. A width is at half height, for a Gaussian. It takes one vibration along the line for all those in the cell, and so is narrower than they would give wherever soft and stiff ones both take part. A cross-section is for direct capture by many phonons alone, into one final structure, and is the coefficient over √(3kT/m), with the density-of-states mass. It leaves out capture through excited or hydrogen-like states, other vibrations, Auger capture and light, so a real one can be far larger. The carrier is taken to be in its band, though many oxides trap holes by themselves. A host's atom between the sites, with an empty site beside it, has sometimes just swung aside by about 1 Å, with its bonds whole. A small v is a vacancy.", "notes_with_values_in_HSE06_unless_they_name_another_method": ["In this host HSE06 traps a hole with no defect, about 0.11 eV from its band's edge. So a defect binds one only by as much as its level is deeper than that.", "Some of these results are doubtful; see the notes after them."], "band_gap_eV": {"HSE06": 5.72, "DD-r²SCAN": 6.58, "HISS": 6.58, "r²SCAN": 4.59}, "level_above_valence_band_eV": {"HSE06": 1.46, "DD-r²SCAN": 1.99, "HISS": 2.08, "r²SCAN": 0.75}, "distance_between_the_minima_u½Å": {"HSE06": 2.82, "DD-r²SCAN": 2.86, "HISS": 2.89, "r²SCAN": 2.45}, "longest_move_of_an_atom_Å": {"HSE06": 0.14, "DD-r²SCAN": 0.14, "HISS": 0.15, "r²SCAN": 0.12}, "part_of_each_relaxation_energy_from_ions_beyond_the_cell_eV": 0.28, "states": [{"charge": -2, "net_spin_μB": 1, "structure_in_HSE06": "One Ca lies on a 7-fold site of Hf, with 7 O at 2.19 to 2.42 Å. Those two atoms are 4.13 Å apart.", "relaxation_is_a_rough_one_from_an_extended_curve_in": "HSE06 and r²SCAN", "relaxation_energy_eV": {"HSE06": 1.15, "DD-r²SCAN": 1.26, "HISS": 1.39, "r²SCAN": 0.72}, "phonon_energy_meV": {"HSE06": 31, "DD-r²SCAN": 32, "HISS": 33, "r²SCAN": 27}, "Huang_Rhys_factor": {"HSE06": 31.0, "DD-r²SCAN": 34.0, "HISS": 37.0, "r²SCAN": 20.0}}, {"charge": -3, "net_spin_μB": 0, "structure_in_HSE06": "One Ca lies on a 7-fold site of Hf, with 7 O at 2.16 to 2.43 Å. One In lies on a 7-fold site of Hf, with 7 O at 2.03 to 2.39 Å. Those two atoms are 3.91 Å apart.", "relaxation_energy_eV": {"HSE06": 1.28, "DD-r²SCAN": 1.34, "HISS": 1.4, "r²SCAN": 1.05}, "phonon_energy_meV": {"HSE06": 34, "DD-r²SCAN": 35, "HISS": 35, "r²SCAN": 34}, "Huang_Rhys_factor": {"HSE06": 33.0, "DD-r²SCAN": 34.0, "HISS": 35.0, "r²SCAN": 26.0}}], "electron_capture": {"reaction": "Ca_Hf–In_Hf(-2) + e⁻ → Ca_Hf–In_Hf(-3)", "centre": "repulsive", "energy_released_eV": {"HSE06": 4.26, "DD-r²SCAN": 4.59, "HISS": 4.49, "r²SCAN": 3.84}, "Marcus's_barrier_eV": {"HSE06": 1.91, "DD-r²SCAN": 2.09, "HISS": 1.71, "r²SCAN": 2.46}, "emitted_light_eV": {"HSE06": 2.98, "DD-r²SCAN": 3.26, "HISS": 3.09, "r²SCAN": 2.79}, "its_width_at_0_K_eV": {"HSE06": 0.55, "DD-r²SCAN": 0.56, "HISS": 0.57, "r²SCAN": 0.54}, "absorbed_light_that_frees_the_carrier_eV": {"DD-r²SCAN": 5.86, "HISS": 5.89}, "doubts_on_the_cross_section": "In HSE06 the capture releases over three times its relaxation energy, where one vibration gives far too little, and other routes usually take over. The coupling along the line is very weak, as it is where symmetry forbids it, so other vibrations, or a band just past the edge, may carry the capture.", "direct_multiphonon_cross_section_at_300_K_cm²": {"HSE06": "under 1e-24", "DD-r²SCAN": "under 1e-24", "HISS": "under 1e-24", "r²SCAN": "under 1e-24"}, "in_HSE06": {"coupling_eV_per_u½Å": 0.0001, "coupling_taken_at": "Ca_Hf–In_Hf(-2)", "Sommerfeld_factor_at_300_K": 0.00016}}, "hole_capture": {"reaction": "Ca_Hf–In_Hf(-3) + h⁺ → Ca_Hf–In_Hf(-2)", "centre": "attractive", "energy_released_eV": {"HSE06": 1.46, "DD-r²SCAN": 1.99, "HISS": 2.08, "r²SCAN": 0.75}, "barrier_rests_on_an_extended_curve_in": "HSE06, DD-r²SCAN, HISS and r²SCAN", "barrier_on_the_curves_eV": {"HSE06": 0.02, "r²SCAN": 0.0}, "Marcus's_barrier_eV": {"HSE06": 0.01, "DD-r²SCAN": 0.09, "HISS": 0.08, "r²SCAN": 0.01}, "emitted_light_eV": {"DD-r²SCAN": 0.72, "HISS": 0.69}, "its_width_at_0_K_eV": {"DD-r²SCAN": 0.5}, "absorbed_light_that_frees_the_carrier_eV": {"HSE06": 2.74, "DD-r²SCAN": 3.32, "HISS": 3.49, "r²SCAN": 1.8}, "doubts_on_the_cross_section": "A value over 1.4e-14 cm² passes what s-wave scattering allows at 300 K, so it only shows that the capture is very fast.", "direct_multiphonon_cross_section_at_300_K_cm²": {"HSE06": 1.5e-12, "DD-r²SCAN": 9.2e-14, "HISS": 2.3e-13, "r²SCAN": 2.4e-12}, "its_range_among_the_hybrids_in_decades": 1.2, "in_HSE06": {"coupling_eV_per_u½Å": 0.044, "coupling_taken_at": "Ca_Hf–In_Hf(-2)", "Sommerfeld_factor_at_300_K": 45.0, "coefficient_at_300_K_cm³_per_s": 9.8e-06, "cross_section_cm²": {"150 K": 2.6e-12, "450 K": 1.1e-12}, "its_activation_energy_near_300_K_eV": -0.02}}, "agreement_between_methods": {"the_level_lies": {"in the gap's lower half": "HSE06, DD-r²SCAN, HISS and r²SCAN"}, "the_lower_barrier_on_the_curves_is": {"the hole's": "HSE06, DD-r²SCAN, HISS and r²SCAN"}, "the_electron's_capture_is": {"inverted": "HSE06, DD-r²SCAN, HISS and r²SCAN"}, "the_hole's_capture_is": {"inverted": "HSE06, DD-r²SCAN, HISS and r²SCAN"}, "range_of_λ_among_the_hybrids_as_percent_of_its_mean": 14}, "atoms_in_HSE06": {"orbital_that_takes_the_carrier": "By Löwdin's projections at x = 0.5 and one k-point, which can make like atoms differ, it has 74% on O1 (mostly p) and 6% on O13 (mostly p), and 3% on the half of the atoms that is furthest from the defect.", "bonds_and_near_distances_that_change_most_Å_from_-2_to_-3": ["Hf1–O1 2.176 → 1.980", "Hf1–O15 2.094 → 2.203", "O10–In1 2.294 → 2.391", "Hf1–O14 2.210 → 2.302", "O1–Ca1 2.246 → 2.158", "O1–In1 2.108 → 2.027"], "columns": "atom | place at x = 0, in Å from the defect's middle | move to x = 1, in Å | moments at x = 0 and 1, in μB | Bader charges likewise", "nearest_atoms": ["Ca1 | -1.53 -1.37 0.24 | 0.06 0.06 -0.03 | 0.01 0.00 | 1.58 1.58", "In1 | 1.53 1.37 -0.24 | -0.13 -0.06 0.00 | 0.01 0.00 | 2.04 2.03", "O1 | -0.28 0.33 -0.54 | -0.10 0.06 -0.02 | 0.82 0.00 | -0.79 -1.34", "O2 | 0.24 2.86 0.52 | 0.04 0.10 -0.02 | 0.03 0.00 | -1.34 -1.34", "O3 | 3.08 2.50 -1.25 | -0.03 -0.03 0.02 | 0.00 0.00 | -1.40 -1.40", "O4 | 2.14 -0.13 1.23 | -0.01 -0.01 0.00 | 0.00 0.00 | -1.39 -1.39", "O5 | 0.42 -2.32 0.51 | -0.01 -0.05 0.04 | 0.01 0.00 | -1.35 -1.35", "O6 | -2.22 -2.84 -1.31 | 0.01 0.01 -0.01 | 0.00 0.00 | -1.40 -1.40", "O7 | 0.67 2.02 -2.22 | 0.01 0.01 -0.04 | 0.00 0.00 | -1.35 -1.35", "O8 | 2.55 -0.26 -1.44 | 0.01 -0.02 -0.01 | 0.00 0.00 | -1.39 -1.39", "O9 | -2.68 -2.92 1.46 | 0.01 0.01 -0.01 | 0.00 0.00 | -1.40 -1.40", "O10 | 2.62 2.44 1.47 | -0.01 -0.01 0.01 | 0.00 0.00 | -1.40 -1.40", "O11 | -0.69 -0.56 2.23 | -0.01 -0.03 0.04 | 0.01 0.00 | -1.35 -1.35", "O12 | -3.16 -0.07 1.29 | 0.00 0.01 0.00 | 0.00 0.00 | -1.41 -1.41", "Hf1 | -1.07 0.95 -2.46 | 0.05 -0.05 0.10 | 0.01 0.00 | 2.75 2.74", "O13 | 0.12 -0.62 -3.04 | 0.02 -0.01 -0.09 | 0.05 0.00 | -1.35 -1.37", "O14 | -2.15 -0.12 -4.07 | -0.01 -0.02 0.00 | 0.00 0.00 | -1.41 -1.41", "O15 | -1.70 2.40 -3.83 | 0.00 0.00 0.01 | 0.00 0.00 | -1.41 -1.42"]}, "curves_in_HSE06": {"columns": "x | Q in u½Å | the cell's energy in eV above its own minimum, of Ca_Hf–In_Hf(-2) | of Ca_Hf–In_Hf(-3). Brackets mark a point that the curve leaves out, as one charge's electrons are changing their state there or before it, and a dash one that wasn't obtained.", "points": ["-1.70 | -4.79 | 2.600 | 6.481", "-1.24 | -3.50 | 1.398 | 4.591", "-0.39 | -1.11 | 0.141 | 1.873", "0.00 | 0.00 | 0.000 | 0.997", "0.25 | 0.71 | 0.057 | 0.573", "0.50 | 1.41 | 0.226 | 0.261", "0.75 | 2.12 | 0.494 | 0.067", "1.00 | 2.82 | (0.796) | 0.000", "1.36 | 3.85 | (1.083) | 0.152", "1.72 | 4.85 | – | 0.616", "2.07 | 5.83 | – | 1.418", "2.42 | 6.82 | – | 2.621"]}, "host_crystal": {"primitive_cell_Å": ["5.1136 0.0000 -0.0068", "0.0000 5.1816 0.0000", "-0.8647 0.0000 5.2237"], "supercell_matrix": [[-1, 2, -1], [1, 2, 1], [2, -1, -1]], "nearest_image_Å": 12.4, "means_over_directions_in_r²SCAN": {"optical_permittivity": 4.55, "static_permittivity": 17.6, "mean_longitudinal_optical_phonon_meV": 83}, "masses_of_one_band_and_valley_in_HSE06": {"electron": {"density_of_states": 1.6, "harmonic_mean": 1.3}, "hole": {"density_of_states": 3.1, "harmonic_mean": 2.7}}}, "notes_on_the_results": {"notes_with_values_in_HSE06_unless_they_name_another_method": ["Ca_Hf–In_Hf(-2) is never the lowest charge (a negative U), by at least 0.44 eV: -1 and -3 are equal at 1.69 eV from the valence band's edge.", "This Ca_Hf–In_Hf(-3) lies 0.21 eV above the lowest that was found at that charge, and so is metastable. The level between the two charges' lowest states is at 1.25 eV from the valence band's edge.", "In the search for starts this pair at -3 lay above its separated parts at every Fermi level, so there it isn't bound, and would last only while they can't move."]}, "run_times": ["HSE06 relaxation and search for lower electronic states in our DFT code, 4 runs (144 atoms): 29 to 91 s each on one H100.", "HSE06 in our DFT code: both charges' relaxations, the points of both curves, and the searches for lower electronic states (144 atoms): 263 s on one H100.", "HSE06 relaxation of the perfect supercell, and band edges in the primitive cell, in our DFT code (144 atoms): 19 s on one H200.", "HSE06 electron–phonon couplings with the band edges in our DFT code (144 atoms): 186 s on one H100.", "DD-r²SCAN in our DFT code: both charges' relaxations, the points of both curves, and the searches for lower electronic states (144 atoms): 394 s on one H100.", "DD-r²SCAN relaxation of the perfect supercell, and band edges in the primitive cell, in our DFT code (144 atoms): 17 s on one H200.", "HISS in our DFT code: both charges' relaxations, the points of both curves, and the searches for lower electronic states (144 atoms): 501 s on one H100.", "HISS relaxation of the perfect supercell, and band edges in the primitive cell, in our DFT code (144 atoms): 49 s on one H200.", "r²SCAN in our DFT code: both charges' relaxations, the points of both curves, and the searches for lower electronic states (144 atoms): 1,117 s on 32 vCPUs (Intel Xeon 6975P-C).", "r²SCAN relaxation of the perfect supercell, and band edges in the primitive cell, in our DFT code (144 atoms): 20 s on 32 vCPUs (AMD EPYC)."]}